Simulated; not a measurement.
{"material": "amorphous Sb₃₉Ge₂₅Te₃₆", "family": "selector and phase-change alloys", "design": {"base": "Ge", "second": "Sb", "second_percent": 39, "third": "Te", "third_percent": 36, "fourth": null, "fourth_percent": 0}, "nominal_atomic_percent": {"Ge": 25.0, "Sb": 39.0, "Te": 36.0}, "method": "One cell of this glass, which learned potentials quenched from the melt and DFT then relaxed. One cell's values scatter about the glass's. The melts were cooled under a load, which was chosen to bring six trial glasses near their measured densities. So fast a quench leaves more disorder than a real glass has, and the composition may really crystallise or unmix. VASP then calculated the cells in r²SCAN+rVV10 at one k-point, without spin. A cell counts as relaxed if no force is over 0.15 eV/Å. A learned potential proposes how the ions follow a strain or a field, and directions in which it slides are pinned. That can leave one cell's modulus a fifth too high. The moduli are Voigt's averages, an upper bound. Neighbours are counted within 0.4 Å of the sum of their covalent radii but not across four-membered rings, and their means are over the atoms. The mean bond length averages each kind of bond's median. The formation energy is from the elements' crystals and molecules, whose runs had their own cutoff and k-meshes, with no correction. The electrons' responses are plain r²SCAN's. The spectrum is of independent electrons on a finer mesh, with the empty bands raised by HSE06's shift. Tauc's line is fitted where α is 100,000 to 400,000 per cm. The index is at 1550 nm, from that spectrum alone. The index leaves out the defects' absorption, below the Tauc gap or under 0.25 eV in r²SCAN. A nearly gapless cell's index can be a fifth from the others'.", "check_against_measurements": {"summary": "Against measurements on chalcogenide films and glasses, this method's mean error, and its root-mean-square error in a change, were: density 3% low and 4% (32 cases, and 1 with no value); Young's modulus 14% low and 20% (32 cases); index 7% high and 11% (18 cases); dielectric constant κ 4% high and 24% (8 cases, and 2 with no value); Tauc gap 22% low and 29% (27 cases). Over amorphous materials of all sorts, they were 1% high and 2% for 50 bond lengths, and 1% high and 13% for 53 coordination numbers. Between like materials the Tauc gap did no better than predicting no change. There were too few cases to judge dielectric constant κ. No formation energy or thermal conductivity was compared.", "properties": {"density": {"bar": "met", "least_change_taken_as_resolved": "10%"}, "Young's modulus": {"bar": "missed, with an error in a change of 20%, against a bar of 13% and 44% for predicting no change", "least_change_taken_as_resolved": "22%"}, "refractive index": {"bar": "missed, with an error in a change of 11%, against a bar of 3.5% and 22% for predicting no change", "least_change_taken_as_resolved": "13%"}, "mean bond length": {"bar": "missed, with an error in a change of 2.7% among films, against a bar of 2% and 22% for predicting no change", "least_change_taken_as_resolved": "4%"}, "mean coordination number": {"bar": "missed, with an error in a change of 13% (15% among films), against a bar of 10% and 69% for predicting no change", "least_change_taken_as_resolved": "17%"}}, "failed": {"Tauc gap, between like materials": "an error in a change of 29%, against a bar of 9% and 24% for predicting no change"}}, "atoms_in_the_cell": {"Ge": 26, "Sb": 40, "Te": 37}, "density_g_per_cm3": 5.724, "youngs_modulus_gpa": 28.477, "mean_coordination": 2.99, "mean_bond_length_angstrom": 2.768, "formation_energy_ev_per_atom": 0.074, "bulk_modulus_gpa": 21.516, "shear_modulus_gpa": 11.129, "failures": [], "structure_from_the_learned_potential": {"cubic_cell_side_angstrom": 14.726, "positions_angstrom": {"Ge": [[5.176, 1.584, 5.447], [5.483, 3.29, 10.661], [3.899, 3.45, 8.66], [11.495, 3.406, 4.367], [3.104, 9.252, 2.787], [1.836, 12.598, 3.067], [8.189, 10.39, 3.699], [5.961, 11.372, 11.942], [1.527, 14.691, 1.859], [7.767, 10.391, 6.15], [8.808, 0.107, 11.886], [11.009, 11.883, 12.606], [1.34, 2.525, 4.82], [3.636, 3.026, 4.129], [3.771, 2.974, 1.668], [9.613, 14.488, 8.059], [11.735, 5.549, 7.404], [8.149, 10.451, 11.426], [0.485, 13.838, 14.477], [4.327, 11.369, 10.123], [2.381, 14.703, 11.011], [11.056, 7.106, 3.837], [3.736, 1.27, 7.427], [0.345, 2.037, 2.598], [1.505, 3.531, 0.886], [10.652, 7.89, 10.671]], "Sb": [[2.007, 7.243, 13.632], [6.229, 6.82, 4.077], [5.735, 4.354, 0.463], [6.256, 7.348, 11.036], [12.749, 9.357, 9.802], [10.285, 10.472, 7.231], [7.81, 6.457, 13.301], [1.276, 6.134, 1.49], [9.75, 13.977, 4.442], [13.332, 13.025, 9.81], [9.873, 2.217, 0.628], [14.607, 0.851, 10.387], [7.359, 2.18, 13.912], [14.536, 10.858, 6.398], [8.324, 8.686, 9.497], [13.48, 11.191, 12.016], [9.194, 3.066, 9.287], [10.515, 7.484, 13.312], [8.713, 3.951, 12.1], [5.385, 13.964, 4.032], [1.571, 8.635, 6.055], [0.581, 4.597, 6.384], [9.37, 10.114, 13.777], [11.915, 9.436, 5.088], [0.491, 8.846, 3.274], [13.448, 11.905, 0.475], [8.315, 12.79, 0.696], [3.178, 11.297, 1.132], [1.986, 10.232, 10.941], [14.191, 11.607, 3.434], [3.069, 12.661, 5.423], [14.476, 6.969, 9.893], [7.005, 3.381, 6.208], [6.587, 8.88, 0.471], [13.162, 5.768, 1.026], [6.229, 11.31, 2.119], [4.562, 7.23, 1.761], [4.968, 5.426, 7.179], [7.05, 4.121, 3.301], [1.592, 3.345, 12.864]], "Te": [[11.236, 3.821, 13.259], [10.423, 11.459, 2.822], [13.319, 7.622, 6.946], [6.404, 13.567, 13.258], [5.455, 9.944, 8.37], [13.395, 5.382, 3.854], [11.516, 12.998, 6.683], [9.476, 12.498, 10.467], [4.164, 9.874, 5.1], [14.332, 6.16, 12.654], [9.607, 1.693, 6.123], [0.786, 9.995, 0.083], [14.098, 1.139, 13.173], [11.44, 5.443, 10.013], [3.959, 5.246, 12.828], [7.105, 5.321, 9.223], [4.06, 0.39, 1.348], [12.255, 8.369, 1.345], [7.478, 13.047, 6.067], [8.56, 7.974, 2.741], [4.64, 9.495, 13.15], [2.424, 7.869, 9.48], [1.371, 0.478, 6.448], [7.891, 0.463, 2.304], [11.075, 1.004, 10.11], [10.861, 14.129, 13.927], [3.255, 5.559, 4.736], [12.572, 1.372, 2.748], [7.029, 1.222, 9.576], [2.305, 12.826, 12.842], [9.617, 5.97, 6.078], [4.227, 13.929, 9.254], [12.839, 3.18, 6.969], [1.036, 12.011, 8.77], [9.593, 4.629, 2.156], [3.824, 1.602, 12.448], [1.405, 3.939, 9.118]]}}, "structure_relaxed_by_dft": {"cubic_cell_side_angstrom": 14.933, "positions_angstrom": {"Ge": [[5.224, 1.571, 5.436], [5.694, 3.474, 10.692], [4.059, 3.524, 8.695], [11.631, 3.338, 4.398], [3.046, 9.351, 2.811], [1.842, 12.744, 3.091], [8.251, 10.582, 3.698], [6.052, 11.58, 12.124], [1.504, 14.829, 1.85], [7.845, 10.547, 6.169], [9.23, 0.07, 12.117], [11.243, 11.985, 12.873], [1.312, 2.557, 4.815], [3.648, 2.987, 4.117], [3.722, 2.965, 1.654], [9.793, 14.522, 8.242], [11.891, 5.635, 7.577], [8.251, 10.621, 11.649], [0.459, 13.958, 14.668], [4.435, 11.539, 10.217], [2.495, 14.897, 11.236], [10.967, 7.023, 4.018], [3.801, 1.325, 7.487], [0.314, 1.963, 2.584], [1.427, 3.504, 0.88], [10.802, 7.996, 10.832]], "Sb": [[2.082, 7.275, 14.144], [6.404, 7.06, 4.026], [5.692, 4.446, 0.521], [6.444, 7.402, 11.07], [12.915, 9.562, 9.992], [10.365, 10.531, 7.261], [7.901, 6.584, 13.446], [1.17, 6.047, 1.677], [9.841, 14.217, 4.499], [13.609, 13.287, 9.877], [9.826, 2.233, 0.652], [0.016, 0.822, 10.57], [7.291, 2.316, 14.149], [14.854, 10.877, 6.731], [8.478, 8.879, 9.667], [13.741, 11.411, 12.12], [9.413, 3.004, 9.341], [10.62, 7.605, 13.496], [8.731, 4.037, 12.309], [5.422, 14.15, 4.055], [1.764, 8.8, 6.148], [0.59, 4.75, 6.279], [9.511, 10.223, 14.005], [11.974, 9.287, 5.183], [0.424, 8.956, 3.476], [13.703, 11.891, 0.559], [8.316, 12.993, 0.696], [3.203, 11.411, 1.157], [2.117, 10.425, 11.148], [14.377, 11.73, 3.522], [3.102, 12.868, 5.449], [14.672, 7.214, 10.166], [7.146, 3.359, 6.106], [6.625, 9.138, 0.437], [13.285, 5.972, 1.048], [6.236, 11.506, 2.154], [4.64, 7.437, 1.739], [5.236, 5.389, 7.143], [7.042, 4.325, 3.319], [1.547, 3.415, 13.044]], "Te": [[11.234, 3.832, 13.54], [10.469, 11.84, 2.917], [13.428, 7.734, 7.098], [6.504, 13.779, 13.435], [5.605, 10.238, 8.405], [13.396, 5.38, 3.844], [11.581, 13.058, 6.704], [9.699, 12.629, 10.737], [4.192, 10.104, 5.074], [14.622, 6.375, 12.926], [9.988, 1.731, 6.616], [0.887, 10.173, 14.821], [14.333, 1.092, 13.319], [11.616, 5.529, 10.215], [3.88, 5.303, 13.088], [7.394, 5.383, 9.262], [4.054, 0.371, 1.348], [12.361, 8.569, 1.503], [7.566, 13.218, 6.083], [8.715, 8.182, 2.649], [4.711, 9.644, 13.288], [2.418, 8.039, 9.722], [1.414, 0.538, 6.516], [7.918, 0.413, 2.331], [11.27, 0.91, 10.274], [11.066, 14.267, 14.165], [3.478, 5.517, 4.776], [12.729, 1.363, 2.715], [7.124, 1.345, 9.67], [2.436, 13.073, 13.126], [9.706, 5.89, 6.247], [4.326, 14.207, 9.393], [13.086, 3.317, 7.021], [1.147, 12.198, 8.916], [9.65, 4.582, 2.29], [3.855, 1.807, 12.462], [1.536, 4.12, 8.932]]}}, "run_times": ["melt and quench on a learned NEP in LAMMPS, and an anneal on PET-MAD-S 1.6, 6 runs (97 to 103 atoms): 1,020 to 1,228 s each on 4 vCPUs (AMD EPYC).", "r²SCAN+rVV10 relaxation in VASP, 6 runs (97 to 103 atoms): 525 to 1,357 s each on 16 vCPUs (AMD EPYC, Intel Xeon).", "r²SCAN response to a field in VASP (97 atoms): 3,143 s on 16 vCPUs (AMD EPYC).", "r²SCAN+rVV10 force constants in VASP (97 atoms): 714 s on 16 vCPUs (AMD EPYC).", "r²SCAN+rVV10 elastic constants in VASP, 6 runs (97 to 103 atoms): 773 to 1,426 s each on 16 vCPUs (AMD EPYC, Intel Xeon).", "HSE06 levels in VASP, 4 runs (97 to 103 atoms): 175 to 252 s each on 16 vCPUs (AMD EPYC, Intel Xeon).", "r²SCAN optical spectrum in VASP, 4 runs (97 to 103 atoms): 556 to 2,231 s each on 16 vCPUs (AMD EPYC).", "r²SCAN response to a field in VASP, with no result, 3 runs: 76 to 10,294 s each on 16 vCPUs (AMD EPYC, Intel Xeon)."]}